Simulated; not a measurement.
{"formula": "K2SmP2S7", "space_group": "C2", "property": "Raman spectrum", "method": {"name": "harmonic modes at Γ, from force constants by displacements in r²SCAN+rVV10, and Born charges and Raman tensors by perturbation theory in r²SCAN, with Placzek's formula for a powder's areas at 532 nm and 300 K, off resonance", "program": "Our DFT code, with our own scripts for the modes, their symmetries and their areas", "known_error": "In our tests on 40 insulators, half of 110 measured Raman lines were met within 1.4%, and nine in ten within 7%; the line of largest area was the one that is measured strongest in 8 of 10 crystals (whose spectra we took from memory), and no efficiency was set against a measured one."}, "notes": ["Strongest means of largest area. Widths aren't calculated, and a narrow line may stand taller.", "Only a few kinds of bond are examined in naming a mode's motion, so it may also stretch others.", "Our tests of these vibrations against measurement had no crystal with a partly filled 4f shell in the core.", "Stability away from Γ wasn't calculated.", "The remaining notes are on the crystal's structure and ground state.", "Sm is calculated as trivalent, with its 4f electrons held in the core, so their moment and levels are left out. Its PAW file is pslibrary's, regenerated with an added f projector that was set by agreement with VASP.", "Sm's empty 4f level may really lie below the conduction band, and narrow the gap.", "The gap in r²SCAN+rVV10 is usually too narrow, unless a real 4f level lies inside it."], "caution": "Some of these results are doubtful; see the notes after them.", "values": {"lines_allowed_by_symmetry": 69, "strongest_line_cm-1": 427, "strongest_line_percent_of_area": 16, "strongest_line_efficiency_1e-9_per_cm_per_sr": 350, "total_efficiency_1e-9_per_cm_per_sr": 2100, "lines": [{"frequency_cm-1": 45, "symmetry": "B", "area_percent_of_strongest": null, "kinetic_energy_and_motion": "S 42%, K 32%"}, {"frequency_cm-1": 48, "symmetry": "B", "area_percent_of_strongest": null, "kinetic_energy_and_motion": "S 58%, K 24%, Sm 16%"}, {"frequency_cm-1": 52, "symmetry": "A", "area_percent_of_strongest": 2, "kinetic_energy_and_motion": "S 57%, K 33%"}, {"frequency_cm-1": 57, "symmetry": "A", "area_percent_of_strongest": 13, "kinetic_energy_and_motion": "S 51%, K 34%"}, {"frequency_cm-1": 63, "symmetry": "B", "area_percent_of_strongest": "<1", "kinetic_energy_and_motion": "S 55%, K 27%"}, {"frequency_cm-1": 64, "symmetry": "A", "area_percent_of_strongest": 19, "kinetic_energy_and_motion": "K 56%, S 26%"}, {"frequency_cm-1": 67, "symmetry": "A", "area_percent_of_strongest": 12, "kinetic_energy_and_motion": "K 59%, S 28%"}, {"frequency_cm-1": 75, "symmetry": "B", "area_percent_of_strongest": 3, "kinetic_energy_and_motion": "K 53%, S 32%"}, {"frequency_cm-1": 76, "symmetry": "B", "area_percent_of_strongest": "<1", "kinetic_energy_and_motion": "K 88%"}, {"frequency_cm-1": 79, "symmetry": "A", "area_percent_of_strongest": 2, "kinetic_energy_and_motion": "K 36%, Sm 33%, S 27%"}, {"frequency_cm-1": 81, "symmetry": "B", "area_percent_of_strongest": "<1", "kinetic_energy_and_motion": "K 50%, S 33%"}, {"frequency_cm-1": 87, "symmetry": "A", "area_percent_of_strongest": "<1", "kinetic_energy_and_motion": "S 35%, Sm 31%, K 30%"}, {"frequency_cm-1": 89, "symmetry": "B", "area_percent_of_strongest": 2, "kinetic_energy_and_motion": "S 37%, Sm 33%, K 28%"}, {"frequency_cm-1": 91, "symmetry": "A", "area_percent_of_strongest": 3, "kinetic_energy_and_motion": "K 45%, S 33%, Sm 19%"}, {"frequency_cm-1": 100, "symmetry": "B", "area_percent_of_strongest": 1, "kinetic_energy_and_motion": "K 75%, S 23%"}, {"frequency_cm-1": 101, "symmetry": "A", "area_percent_of_strongest": 6, "kinetic_energy_and_motion": "K 41%, S 39%, Sm 16%"}, {"frequency_cm-1": 105, "symmetry": "A", "area_percent_of_strongest": 3, "kinetic_energy_and_motion": "K 50%, S 43%"}, {"frequency_cm-1": 110, "symmetry": "B", "area_percent_of_strongest": 3, "kinetic_energy_and_motion": "S 54%, K 24%, Sm 18%"}, {"frequency_cm-1": 115, "symmetry": "A", "area_percent_of_strongest": 20, "kinetic_energy_and_motion": "S 53%, K 20%, Sm 20%"}, {"frequency_cm-1": 118, "symmetry": "A", "area_percent_of_strongest": 11, "kinetic_energy_and_motion": "S 49%, K 36%"}, {"frequency_cm-1": 118, "symmetry": "B", "area_percent_of_strongest": 2, "kinetic_energy_and_motion": "K 41%, S 28%, Sm 20%"}, {"frequency_cm-1": 118, "symmetry": "B", "area_percent_of_strongest": 1, "kinetic_energy_and_motion": "S 66%, K 19%"}, {"frequency_cm-1": 125, "symmetry": "A", "area_percent_of_strongest": 6, "kinetic_energy_and_motion": "S 36%, K 34%, Sm 25%"}, {"frequency_cm-1": 133, "symmetry": "B", "area_percent_of_strongest": 1, "kinetic_energy_and_motion": "S 57%, Sm 23%, K 15%"}, {"frequency_cm-1": 136, "symmetry": "A", "area_percent_of_strongest": 3, "kinetic_energy_and_motion": "S 51%, Sm 35%"}, {"frequency_cm-1": 139, "symmetry": "B", "area_percent_of_strongest": 5, "kinetic_energy_and_motion": "S 62%, Sm 16%"}, {"frequency_cm-1": 144, "symmetry": "A", "area_percent_of_strongest": 2, "kinetic_energy_and_motion": "S 75%, K 15%"}, {"frequency_cm-1": 148, "symmetry": "B", "area_percent_of_strongest": 3, "kinetic_energy_and_motion": "K 42%, S 41%"}, {"frequency_cm-1": 149, "symmetry": "A", "area_percent_of_strongest": 5, "kinetic_energy_and_motion": "S 59%, K 37%"}, {"frequency_cm-1": 153, "symmetry": "B", "area_percent_of_strongest": 10, "kinetic_energy_and_motion": "S 76%"}, {"frequency_cm-1": 157, "symmetry": "A", "area_percent_of_strongest": 9, "kinetic_energy_and_motion": "S 44%, K 37%"}, {"frequency_cm-1": 164, "symmetry": "A", "area_percent_of_strongest": 2, "kinetic_energy_and_motion": "S 86%; bends P₂S₆ groups"}, {"frequency_cm-1": 165, "symmetry": "B", "area_percent_of_strongest": 1, "kinetic_energy_and_motion": "S 50%, Sm 20%, K 17%"}, {"frequency_cm-1": 167, "symmetry": "B", "area_percent_of_strongest": "<1", "kinetic_energy_and_motion": "S 76%; bends P₂S₆ groups"}, {"frequency_cm-1": 183, "symmetry": "A", "area_percent_of_strongest": 4, "kinetic_energy_and_motion": "S 83%; turns PS₄ groups"}, {"frequency_cm-1": 184, "symmetry": "B", "area_percent_of_strongest": 4, "kinetic_energy_and_motion": "S 94%; turns PS₄ groups"}, {"frequency_cm-1": 196, "symmetry": "A", "area_percent_of_strongest": 26, "kinetic_energy_and_motion": "S 95%; bends P₂S₆ groups"}, {"frequency_cm-1": 199, "symmetry": "B", "area_percent_of_strongest": 3, "kinetic_energy_and_motion": "S 88%; bends P₂S₆ groups"}, {"frequency_cm-1": 205, "symmetry": "A", "area_percent_of_strongest": 9, "kinetic_energy_and_motion": "S 91%; bends PS₄ groups"}, {"frequency_cm-1": 210, "symmetry": "B", "area_percent_of_strongest": 29, "kinetic_energy_and_motion": "S 92%; bends PS₄ groups"}, {"frequency_cm-1": 221, "symmetry": "A", "area_percent_of_strongest": 10, "kinetic_energy_and_motion": "S 81%; bends P₂S₆ groups"}, {"frequency_cm-1": 232, "symmetry": "A", "area_percent_of_strongest": 2, "kinetic_energy_and_motion": "S 91%; bends P₂S₆ groups"}, {"frequency_cm-1": 240, "symmetry": "A", "area_percent_of_strongest": 29, "kinetic_energy_and_motion": "S 92%; bends PS₄ groups"}, {"frequency_cm-1": 241, "symmetry": "B", "area_percent_of_strongest": "<1", "kinetic_energy_and_motion": "S 93%; bends PS₄ groups"}, {"frequency_cm-1": 253, "symmetry": "B", "area_percent_of_strongest": 6, "kinetic_energy_and_motion": "S 81%, P 19%; bends P₂S₆ groups"}, {"frequency_cm-1": 256, "symmetry": "A", "area_percent_of_strongest": 4, "kinetic_energy_and_motion": "S 83%, P 16%; bends PS₄ groups"}, {"frequency_cm-1": 258, "symmetry": "B", "area_percent_of_strongest": 13, "kinetic_energy_and_motion": "S 84%, P 15%; bends PS₄ groups"}, {"frequency_cm-1": 270, "symmetry": "B", "area_percent_of_strongest": "<1", "kinetic_energy_and_motion": "S 89%; bends P₂S₆ groups"}, {"frequency_cm-1": 275, "symmetry": "A", "area_percent_of_strongest": 4, "kinetic_energy_and_motion": "S 86%; bends PS₄ groups"}, {"frequency_cm-1": 277, "symmetry": "B", "area_percent_of_strongest": 2, "kinetic_energy_and_motion": "S 63%, P 36%; bends P₂S₆ groups"}, {"frequency_cm-1": 286, "symmetry": "A", "area_percent_of_strongest": 44, "kinetic_energy_and_motion": "S 83%, P 15%; bends P₂S₆ groups"}, {"frequency_cm-1": 287, "symmetry": "B", "area_percent_of_strongest": 6, "kinetic_energy_and_motion": "S 86%; bends PS₄ groups"}, {"frequency_cm-1": 306, "symmetry": "A", "area_percent_of_strongest": 13, "kinetic_energy_and_motion": "S 90%; bends PS₄ groups"}, {"frequency_cm-1": 309, "symmetry": "B", "area_percent_of_strongest": 2, "kinetic_energy_and_motion": "S 86%; bends PS₄ groups"}, {"frequency_cm-1": 391, "symmetry": "A", "area_percent_of_strongest": 99, "kinetic_energy_and_motion": "S 79%, P 21%; stretches P–P"}, {"frequency_cm-1": 427, "symmetry": "A", "area_percent_of_strongest": 100, "kinetic_energy_and_motion": "S 99%; stretches P–S symmetrically"}, {"frequency_cm-1": 428, "symmetry": "B", "area_percent_of_strongest": 2, "kinetic_energy_and_motion": "S 100%; stretches P–S symmetrically"}, {"frequency_cm-1": 450, "symmetry": "B", "area_percent_of_strongest": "<1", "kinetic_energy_and_motion": "S 79%, P 21%; stretches P–S symmetrically"}, {"frequency_cm-1": 554, "symmetry": "B", "area_percent_of_strongest": 2, "kinetic_energy_and_motion": "P 61%, S 39%; stretches P–S antisymmetrically"}, {"frequency_cm-1": 555, "symmetry": "A", "area_percent_of_strongest": 3, "kinetic_energy_and_motion": "P 63%, S 37%; stretches P–S antisymmetrically"}, {"frequency_cm-1": 557, "symmetry": "B", "area_percent_of_strongest": 4, "kinetic_energy_and_motion": "P 63%, S 36%; stretches P–S antisymmetrically"}, {"frequency_cm-1": 558, "symmetry": "A", "area_percent_of_strongest": 5, "kinetic_energy_and_motion": "P 64%, S 36%; stretches P–S antisymmetrically"}, {"frequency_cm-1": 561, "symmetry": "A", "area_percent_of_strongest": 18, "kinetic_energy_and_motion": "P 74%, S 26%; stretches P–S"}, {"frequency_cm-1": 565, "symmetry": "B", "area_percent_of_strongest": 4, "kinetic_energy_and_motion": "P 64%, S 36%; stretches P–S antisymmetrically"}, {"frequency_cm-1": 572, "symmetry": "A", "area_percent_of_strongest": 8, "kinetic_energy_and_motion": "P 63%, S 37%; stretches P–S antisymmetrically"}, {"frequency_cm-1": 577, "symmetry": "A", "area_percent_of_strongest": "<1", "kinetic_energy_and_motion": "P 62%, S 38%; stretches P–S antisymmetrically"}, {"frequency_cm-1": 581, "symmetry": "B", "area_percent_of_strongest": "<1", "kinetic_energy_and_motion": "P 62%, S 38%; stretches P–S antisymmetrically"}, {"frequency_cm-1": 622, "symmetry": "A", "area_percent_of_strongest": 7, "kinetic_energy_and_motion": "P 65%, S 35%; stretches P–S antisymmetrically"}, {"frequency_cm-1": 634, "symmetry": "B", "area_percent_of_strongest": "<1", "kinetic_energy_and_motion": "P 62%, S 37%; stretches P–S antisymmetrically"}], "optical_modes_by_where_symmetry_allows_them": {"Raman and infrared": "35A + 34B"}, "mean_electronic_permittivity": 4.11}, "structure": {"cell": {"a": 22.51, "b": 6.695, "c": 8.484, "beta": 78.05}, "sites": [["K", "4c", 0.0263, 0, 0.2248], ["K", "4c", 0.1942, -0.0314, 0.637], ["Sm", "4c", 0.1558, 0.4847, 0.0482], ["P", "4c", 0.0304, 0.4971, 0.8796], ["P", "4c", 0.2004, 0.03, 0.226], ["S", "4c", 0.024, 0.4942, 0.279], ["S", "4c", 0.0819, 0.2483, 0.8832], ["S", "4c", 0.0821, 0.7446, 0.888], ["S", "4c", 0.2173, 0.4868, 0.7152], ["S", "4c", 0.1447, 0.7919, 0.2926], ["S", "4c", 0.1591, 0.276, 0.3401], ["S", "4c", 0.2166, 0.0917, 0.9824]], "relaxed_in": "r²SCAN+rVV10", "starting_structure": "a calculated one from the Materials Project"}, "ground_state": {"method": "r²SCAN+rVV10", "program": "our DFT code", "energy_above_hull_meV_per_atom": 0, "magnetic_order_without_4f_moments": "none"}, "notes_on_the_results": {"notes": ["Its lines under 50 cm⁻¹ aren't counted among the strongest, in the shares or in the efficiencies. They lie close to the laser's own line, and their areas go nearly as the inverse square of an unsure frequency. As calculated, and in percent of the strongest line above 50 cm⁻¹, those areas are 3 at 45 and 10 at 48 cm⁻¹.", "The line at 391 cm⁻¹ is 99% as strong as the strongest, so a small error could make them change places.", "In the vibration at 427 cm⁻¹, with the largest move of an atom taken as 0.1 Å, the first-order changes of length include 0.00 to +0.11 Å for P–S (2.00 to 2.06 Å long, and changing most at 2.06), −0.05 to 0.00 Å for Sm–S (2.86 to 3.20 Å long, and changing most at 2.89) and −0.09 to +0.04 Å for K–S (3.16 to 3.59 Å long, and changing most at 3.18).", "For the three strongest lines above 50 cm⁻¹, the sites with at least 15% of the kinetic energy are: S7 (30%), S5 (24%), S4 (23%) and S6 (22%) in the A line at 427 cm⁻¹; S2 (27%), S3 (27%), S1 (24%) and P1 (21%) in the A line at 391 cm⁻¹; S2 (34%), S3 (23%) and S1 (21%) in the A line at 286 cm⁻¹. An element's sites are numbered in the structure's order.", "With a least direct gap of only 2.62 eV in r²SCAN+rVV10, the Raman strengths are rough, and in our test a gap of 1.2 eV gave ZnO the wrong strongest line. They grow fast as a gap narrows, so any error in the gap shows in them, and a laser of 2.33 eV that is near the real gap, or above it, gives other strengths, by resonance.", "Polar modes are given at their transverse frequencies, with only the Raman area that is scattered within about 15 cm⁻¹ of those. Their longitudinal and oblique waves scatter at other frequencies, up to 648 cm⁻¹, and are left out of the lines, the total and the shares.", "The remaining notes are on the crystal's structure and ground state.", "The crystal's relaxation moved far from the starting structure."]}, "run_times": {"this_property": ["Our DFT code, r²SCAN+rVV10 finite-difference Γ-point phonons with their ground state (24 atoms, 36 k-points): 95 min on 16 vCPUs (Intel Xeon).", "Our DFT code, r²SCAN DFPT permittivity and Born charges with their ground state (24 atoms, 36 k-points, 240-point k-mesh for the field's response in a reduced basis): 17 min on 16 vCPUs (Intel Xeon).", "Our DFT code, r²SCAN DFPT Raman tensors and χ⁽²⁾ with their ground state (24 atoms, 15 k-points, 24-point k-mesh for the field's response in a reduced basis): 26 min on 16 vCPUs (Intel Xeon).", "Together these used 37 vCPU-hours."]}}